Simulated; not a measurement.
{"formula": "KEuFeH6", "space_group": "F-43m", "property": "Mössbauer parameters", "of": {"nucleus": "151Eu"}, "method": {"name": "r²SCAN", "program": "dft", "known_error": "In our tests its isomer shifts missed 26 measured ones by 1.3 mm/s on average, of a range of 14."}, "notes": ["The parameters are for atoms at rest. Velocities are for the γ ray of 21.54 keV. The coupling is eQVzz, for the ground level's tabulated quadrupole moment Q of +903 mb (Stone, IAEA, INDC(NDS)-0833, 2021).", "The isomer shift is against EuF₃, from the density at the nucleus by a straight line that is fitted to the measured shifts of 26 sites. It spreads the shifts of Eu(II) about half as widely again as they are measured. For Eu(III) it has held only in oxides and a fluoride. Beside Cl and Br, r²SCAN left that ion partly divalent, and its shift 4 mm/s too low. We haven't compared this nucleus's calculated couplings with measured ones.", "Spin–orbit coupling is left out, which can move the gradients at and beside Eu. In our tests it moved some heavy elements' by next to nothing, and Bi's in Bi₂Se₃ by over half.", "The gradients are those of the magnetic state, whose order, uneven filling of the orbitals or slight distortion can give a site a gradient or an asymmetry that the structure's symmetry forbids.", "The remaining notes are on the crystal's structure and ground state.", "r²SCAN can make the volume of a compound of divalent Eu 5% too small.", "r²SCAN puts europium's filled 4f states too high, so the real gap may be much wider than r²SCAN's.", "r²SCAN can choose the wrong magnetic order, or give one to a crystal that really has none.", "r²SCAN puts the magnetic metals Cr, Fe and Co too low in energy beside many of their compounds, so this crystal's energy above the hull may be too high."], "caution": "The crystal's structure or ground state is in some doubt; see the notes after the results.", "structure": {"cell": {"a": 7.462}, "sites": [["K", "4a", 0, 0, 0], ["Eu", "4b", 0.5, 0.5, 0.5], ["Fe", "4c", 0.25, 0.25, 0.25], ["H", "24g", 0.0361, 0.25, 0.25]], "relaxed_in": "r²SCAN", "starting_structure": "a calculated one, made by putting other elements into a structure from the Materials Project or the Crystallography Open Database and relaxing it with the learned potential PET-OMat"}, "values": {"sites": {"Eu": {"isomer_shift_mm_per_s": -10.6, "quadrupole_coupling_mm_per_s": 6.85, "Vzz_1e21_V_per_m2": 5.45, "asymmetry": 0, "Vzz_axis": "along ⟨111⟩"}}}, "ground_state": {"method": "r²SCAN", "program": "dft", "energy_above_hull_meV_per_atom": 23, "magnetic_order": "ferrimagnetic"}, "notes_on_the_results": {"notes": ["No hyperfine field is given, since in our tests at Eu and Gd its contact part was 3 to 8 times the whole measured field.", "The structure's symmetry would allow no gradient at Eu, but the magnetic order, or a distortion too slight to be shown, breaks that symmetry.", "The remaining notes are on the crystal's structure and ground state.", "A distortion to a lower symmetry shifts atoms by up to 0.05 Å, which is averaged out in the structure that is given."]}, "run_times": {"this_property": ["r²SCAN single point with electric field gradients (18 atoms, 196 k-points, spin-polarised): 12 s on 16 vCPUs (AMD EPYC)."]}}